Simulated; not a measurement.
{"formula": "BaCu2Se2", "space_group": "Fddd", "property": "band gap under pressure", "method": {"name": "r²SCAN, from cells of slightly less and more volume with the shape and atoms relaxed, at 0 K", "program": "dft", "known_error": "In our tests of r²SCAN on nine mostly stiff crystals without moments, the gap's dE/d ln V was on average 1.0 eV from the measured one and its dE/dP 7 meV per GPa, though a soft crystal's error per GPa can be many times that."}, "notes": ["The remaining notes are on the crystal's structure and ground state.", "r²SCAN puts Cu's and Ag's filled d levels too high, so such a compound's gap is typically 0.6 to 1.1 eV too narrow, and can close."], "values": {"gap_slope_with_pressure_meV_per_GPa": 37.2, "gap_slope_with_log_volume_eV": -2.24, "least_direct_gap_slope_with_log_volume_eV": -2.24, "hydrostatic_bulk_modulus_GPa": 60.1}, "structure": {"origin_choice": 2, "cell": {"a": 7.817, "b": 10.705, "c": 10.86}, "sites": [["Ba", "8a", 0.125, 0.125, 0.125], ["Cu", "16f", 0.125, 0.5078, 0.125], ["Se", "16g", 0.125, 0.125, 0.4251]], "relaxed_in": "r²SCAN", "starting_structure": "a calculated one from the Alexandria database"}, "ground_state": {"method": "r²SCAN", "program": "dft", "energy_above_hull_meV_per_atom": 62, "band_gap_eV": 1.06, "magnetic_order": "none"}, "notes_on_the_results": {"notes": ["With 2% less and more volume (steps of 0.02 in ln V), and the shape and atoms relaxed, the pressure changes by +1.25 and −1.15 GPa, which is a bulk modulus of 60.1 GPa. Each 1% of volume changes a by 0.60%, b by 0.11% and c by 0.29%.", "The r²SCAN gap changes by +45 meV when squeezed and by −45 meV when stretched, so dE/d ln V is −2.24 eV and dE/dP is 37.2 meV per GPa.", "The gap stays direct, so the least direct gap has nearly the same slope.", "The remaining notes are on the crystal's structure and ground state.", "Another structure of this formula, a measured one (COD 1521194) in space group Pnma, lies 61 meV per atom below the crystal."]}, "run_times": {"this_property": ["r²SCAN relaxation in a fixed cell, 8 runs (10 atoms, 192 k-points): from 6 s to 14 s (both of those: 2 steps) on 16 vCPUs, summing to 74 s.", "r²SCAN single point with band energies, 3 runs (10 atoms, 45 k-points, bands at 48 k-points): 21 to 22 s each on 4 vCPUs (Intel Xeon), summing to 65 s.", "Together these used 24 vCPU-minutes."]}}